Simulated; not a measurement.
{"property": "formation energy and charge levels of a defect in a 2D semiconductor or insulator", "host": "monolayer MoSe₂ (2H)", "formula": "MoSe2", "defect": "an adatom of B", "symbol": "B_ad", "series": ["Adatoms on monolayer MoSe₂, with what is put in changing", "Monolayers with B as an adatom, with the host changing"], "method": "Plane-wave PAW DFT in our DFT code, on a free-standing monolayer that repeats only in its plane, with no symmetry and no vibrations. r²SCAN+rVV10 made 105 rough relaxations in a cell of 48 sites at one k-point, from different sites, remade bonds, random moves and net spins, and from the lowest neutral shapes among 120 relaxations in the learned potential PET-MAD and in another. r²SCAN+rVV10 relaxed the lowest few at each charge in the main cell of 108 sites at Γ, and HSE06, which has no dispersion here, relaxed the lowest few of those, and each charge's shape at the next. r²SCAN+rVV10 also tried HSE06's lowest. rev-vdW-DF2 relaxed only r²SCAN+rVV10's lowest, or failing that HSE06's. Each of these three functionals has its own lattice, which is held. Forces were brought under 0.025 eV/Å. The charges from −2 to +2 were tried. The screened hybrid is a single point on HSE06's structure. It is r²SCAN with a share of exact exchange that follows the sheet's calculated screening, from 6% at short range to 100% at long range. Spin–orbit coupling is only in the values that name it, which are single points with any moment along the normal. Each listed charge's lowest state in the main cell was tested by our DFT code's search for lower electronic states. A charged cell is corrected to a lone defect by our own form of the dielectric-slab correction (after Komsa and others, Phys. Rev. X 4, 031044), with r²SCAN+rVV10's static polarisabilities and the far atoms' potentials.", "lab_check_and_known_error": "This kind missed its lab check for levels, sites and ionisation energies, and passed it for the type of doping. The levels were measured by tunnelling in Mo and W dichalcogenides on substrates, while these sheets are free, and are themselves uncertain by 0.1 to 0.35 eV. With spin–orbit shifts added, HSE06's one-electron levels missed 21 measured depths by 0.30 eV on average (14% of the gap, against a mark of 10%), mostly by being shallower, and ordered 87% of clearly different pairs rightly. Its charge transition levels missed 12 by 0.29 eV (15%), the screened hybrid's by 0.27 (14%), and both ordered only 55% rightly. HSE06 had the measured type of doping in 24 of 26 cases, and the site, shape or spin in 10 of 14, some of them measured on thicker crystals, and two hosts' ionisation energies missed by 3% on average. Before doubtful measurements were set aside those were 25 of 29, 10 of 15 and, for three hosts, 6%. No formation energy was checked against a measurement. In r²SCAN+rVV10, and mostly in Mo and W dichalcogenides, a cell about twice as large moved formation energies and levels by 0.02 eV on average (under 1% of the mean energy or gap), though a shallow carrier's can move by 0.2. In that functional VASP repeated 49 formation energies to 0.02 eV on average (0.7% of their mean size), and 99 levels to under 0.01 eV (0.3% of the gap). In 59 cases from across this kind, a search with three times the starts found an HSE06 state that was over 0.1 eV lower (4% of a typical gap) at 10 of 195 charges, by up to 0.85 eV, though at none in a Mo or W dichalcogenide.", "definitions": "A defect counts as named while its guests stay near their sites and no other atom leaves its own by most of a bond. Other defects of the same atoms, such as swaps, weren't searched in full. Charge transition levels are thermodynamic, between the lowest shapes and spins found at each charge, and include the weakly screened energy of charging a sheet in vacuum. Of the band gaps, only the screened hybrid's and G₀W₀'s have that energy too, so a level just beyond another method's edge (a negative depth) can be inside a free sheet's gap. The screened hybrid's depths can be a few tenths of an eV too large, as its gap is mostly wider than G₀W₀'s and lacks spin–orbit coupling. A substrate or a dielectric would narrow the gap, and make donors and acceptors shallower. A carrier spreads over the cell if its mean weight on the outer half of the atoms is over 60% of that on all. A charge that is only such a carrier isn't counted, and a method that doesn't hold a charge has no value for its levels. A defect that is positive at mid-gap acts as a donor, and one that is negative as an acceptor, while a neutral one may still be a deep trap. There two charges are given where a level lies within 0.1 eV, and a neutral defect's spread carrier counts as given up. The screening length is 2π times the in-plane polarisability. One-electron levels are Kohn–Sham eigenvalues above that method's valence band, aligned by the far atoms with no charge correction. They're among the ten bands on either side of the last filled one, less those that spread over the cell. Without spin or spin–orbit coupling each holds two electrons. HSE06's solid reservoirs have r²SCAN+rVV10's cells, which are scaled to its own minimum unless they hold layers, chains or molecules. In a limit that is rich in one of the host's elements, the monolayer sets the other's, and no further compound is considered. A method in which the monolayer is unstable against its elements has no such limits. Heights count from the bent sheet, and nearest atoms are in Å from the defect's middle, with z along the normal. Moments are Hirshfeld's. A small v is a vacancy.", "notes": ["In HSE06 and r²SCAN+rVV10 neutral B_ad is metastable, since the same atoms are lower as another defect, which is described at the end. No barrier between them was calculated, and no other neutral value is of that form.", "At the charge -2, HSE06 didn't hold a further electron at the defect."], "host_values": {"lattice_constants_Å": {"HSE06": [3.281], "r²SCAN+rVV10": [3.304], "rev-vdW-DF2": [3.304]}, "bonds_in_HSE06_Å": {"Mo–Se": [2.51]}, "band_gap_eV": {"HSE06": 1.98, "screened hybrid": 2.44, "r²SCAN+rVV10": 1.57, "rev-vdW-DF2": 1.49, "r²SCAN+rVV10 with spin–orbit coupling": 1.46, "G₀W₀ from r²SCAN, on HSE06's structure": 2.18}, "valence_band_from_the_vacuum_eV": {"HSE06": -5.72, "screened hybrid": -5.99, "r²SCAN+rVV10": -5.58, "rev-vdW-DF2": -5.53, "r²SCAN+rVV10 with spin–orbit coupling": -5.48}, "static_screening_length_in_r²SCAN+rVV10_Å": 49.5, "carriers_trapped_by_the_perfect_sheet": {"about": "In the same cells and methods, the sheet with no defect was searched for a pair of holes or of electrons that traps itself, from joined atoms and broken bonds, and in HSE06 for a single carrier, from a few distortions. A positive depth means that they are lower trapped than in the band, and a negative one that the state is metastable. No barrier to trapping was calculated, and none of this was checked against a measurement.", "states": [{"carriers": "an electron", "structure_in_HSE06": "No bond is made or broken. The largest moment is 0.53 μB, on Mo.", "transition": "(0/-1)", "below_the_conduction_band_eV": {"HSE06": -0.29, "screened hybrid": -0.07}}]}, "formation_energy_eV_per_formula_unit": {"HSE06": -2.31, "r²SCAN+rVV10": -2.05, "rev-vdW-DF2": -1.85}}, "formation_energy_when_neutral_eV": {"caution": "Some of these results are doubtful; see the notes after them.", "from α-B": {"HSE06": 3.62, "r²SCAN+rVV10": 3.63, "rev-vdW-DF2": 3.61}, "notes_on_the_results": {"caution": ["At the charge 0 the same atoms were 0.8 eV lower as another defect, in HSE06, which isn't counted."]}}, "energy_released_as_the_free_neutral_atom_joins_the_sheet_eV": {"HSE06": 2.59, "r²SCAN+rVV10": 2.67, "rev-vdW-DF2": 2.59}, "charge_with_the_Fermi_level_at_mid_gap": {"HSE06": "0", "screened hybrid": "+1 or 0", "r²SCAN+rVV10": "+1 or 0", "rev-vdW-DF2": "+1 or 0"}, "charges_stable_within_the_gap": {"HSE06": [1, 0, -1], "screened hybrid": [1, 0, -1]}, "charge_transition_levels": [{"transition": "(+2/+1)", "caution": "Some of these results are doubtful; see the notes after them.", "from_the_vacuum_eV": {"HSE06": -6.16, "screened hybrid": -6.14, "r²SCAN+rVV10": -6.16, "rev-vdW-DF2": -6.25, "r²SCAN+rVV10 with spin–orbit coupling": -6.15}, "above_the_valence_band_eV": {"HSE06": -0.43, "screened hybrid": -0.16, "r²SCAN+rVV10": -0.58, "rev-vdW-DF2": -0.72, "r²SCAN+rVV10 with spin–orbit coupling": -0.67}, "below_the_conduction_band_eV": {"HSE06": 2.41, "screened hybrid": 2.59, "r²SCAN+rVV10": 2.15, "rev-vdW-DF2": 2.21, "r²SCAN+rVV10 with spin–orbit coupling": 2.13}, "notes_on_the_results": {"caution": ["At the charge +1 the same atoms were 0.2 eV lower as another defect, in r²SCAN+rVV10's rough search, which isn't counted."]}}, {"transition": "(+1/0)", "caution": "Some of these results are doubtful; see the notes after them.", "from_the_vacuum_eV": {"HSE06": -4.84, "screened hybrid": -4.82, "r²SCAN+rVV10": -4.82, "rev-vdW-DF2": -4.78, "r²SCAN+rVV10 with spin–orbit coupling": -4.82}, "above_the_valence_band_eV": {"HSE06": 0.88, "screened hybrid": 1.17, "r²SCAN+rVV10": 0.76, "rev-vdW-DF2": 0.75, "r²SCAN+rVV10 with spin–orbit coupling": 0.66}, "below_the_conduction_band_eV": {"HSE06": 1.09, "screened hybrid": 1.27, "r²SCAN+rVV10": 0.81, "rev-vdW-DF2": 0.74, "r²SCAN+rVV10 with spin–orbit coupling": 0.8}, "notes_on_the_results": {"caution": ["At the charge +1 the same atoms were 0.2 eV lower as another defect, in r²SCAN+rVV10's rough search, which isn't counted. At the charge 0 the same atoms were 0.8 eV lower as another defect, in HSE06, which isn't counted."]}}, {"transition": "(0/-1)", "caution": "Some of these results are doubtful; see the notes after them.", "from_the_vacuum_eV": {"HSE06": -3.92, "screened hybrid": -3.96, "r²SCAN+rVV10": -3.99, "rev-vdW-DF2": -3.97, "r²SCAN+rVV10 with spin–orbit coupling": -3.98}, "above_the_valence_band_eV": {"HSE06": 1.81, "screened hybrid": 2.03, "r²SCAN+rVV10": 1.59, "rev-vdW-DF2": 1.56, "r²SCAN+rVV10 with spin–orbit coupling": 1.5}, "below_the_conduction_band_eV": {"HSE06": 0.17, "screened hybrid": 0.41, "r²SCAN+rVV10": -0.02, "rev-vdW-DF2": -0.07, "r²SCAN+rVV10 with spin–orbit coupling": -0.03}, "notes_on_the_results": {"caution": ["At the charge 0 the same atoms were 0.8 eV lower as another defect, in HSE06, which isn't counted."]}}], "agreement_of_the_methods": "HSE06, r²SCAN+rVV10 and rev-vdW-DF2 agree on the sign of the formation energy from the elements, and span 0.02 eV, or 1% of the largest. HSE06, screened hybrid, r²SCAN+rVV10 and rev-vdW-DF2 agree on its charge at mid-gap, though a level lies close to there. From the vacuum, the 4 functionals' (+2/+1) levels span 0.11 eV, or 6% of HSE06's gap. From the vacuum, the 4 functionals' (+1/0) levels span 0.06 eV, or 3% of HSE06's gap. From the vacuum, the 4 functionals' (0/-1) levels span 0.07 eV, or 4% of HSE06's gap.", "states": [{"charge": 2, "method": "HSE06", "net_spin_μB": 1, "structure": "One B lies 0.42 Å beyond the sheet's outer plane of atoms, in line with a site of Mo along the normal, with 3 Se at 1.99 Å and 1 Mo at 2.14 Å.", "largest_moments_μB": ["B 0.29", "Mo 0.10", "Mo 0.10", "Mo 0.10", "Mo 0.10", "Mo 0.10", "Mo 0.10"], "Bader_charges_e": ["B +0.55"], "one_electron_levels_in_the_gap_eV": {"HSE06": ["1.51 (×2): up, empty, 64% on Mo, 32% on Se", "1.90 (×2): up, empty, 57% on Mo, 41% on Se", "0.73: down, empty, 48% on Mo, 32% on Se, 20% on B", "1.59 (×2): down, empty, 64% on Mo, 33% on Se", "1.94 (×2): down, empty, 57% on Mo, 41% on Se"], "r²SCAN+rVV10 with spin–orbit coupling": ["0.36: empty", "0.98 (×2): empty", "1.04 (×2): empty", "1.37 (×3): empty", "1.41 (×2): empty"]}, "charge_correction_eV": 2.9, "nearest_atoms": ["B 0.00 0.00 2.11", "Se 1.70 -0.98 1.80", "Se 0.00 1.96 1.81", "Se -1.70 -0.98 1.80", "Mo 0.00 0.00 -0.03", "Se 3.32 1.92 1.69", "Se 0.00 -3.84 1.69", "Se -3.33 1.92 1.69", "Mo 3.27 0.03 0.04", "Mo 1.60 -2.85 0.04", "Mo 1.66 2.82 0.04", "Mo -1.61 -2.85 0.04", "Mo -1.67 2.82 0.04", "Mo -3.28 0.03 0.04"]}, {"charge": 1, "method": "HSE06", "net_spin_μB": 0, "structure": "One B lies 0.35 Å beyond the sheet's outer plane of atoms, in line with a site of Mo along the normal, with 3 Se at 1.98 Å and 1 Mo at 2.10 Å.", "Bader_charges_e": ["B +0.56"], "one_electron_levels_in_the_gap_eV": {"HSE06": ["0.32: filled, 48% on Mo, 33% on Se, 19% on B", "1.70 (×2): empty, 63% on Mo, 34% on Se"], "r²SCAN+rVV10 with spin–orbit coupling": ["0.24 (×2): filled", "1.18 (×4): empty"]}, "charge_correction_eV": 0.73, "nearest_atoms": ["B 0.00 0.00 2.04", "Se -1.70 -0.98 1.84", "Se 0.00 1.97 1.84", "Se 1.70 -0.98 1.83", "Mo 0.00 0.00 -0.05", "Mo -3.27 0.04 0.03", "Mo -1.67 2.81 0.03", "Mo 1.60 -2.85 0.03", "Mo -1.60 -2.85 0.03", "Mo 3.27 0.04 0.03", "Mo 1.67 2.82 0.03", "Se -3.32 1.92 1.69", "Se 0.00 -3.83 1.69", "Se 3.32 1.92 1.69"], "next_states_found": [{"higher_by_eV": {"HSE06": 0.06}, "net_spin_μB": 0, "structure": "One B lies 0.00 Å beyond the sheet's outer plane of atoms, with 3 Se at 1.92 and 2.08 (×2) Å and 1 Mo at 2.02 Å. Of the host's atoms, these have drawn apart: Mo–Se from 2.51 to 3.42 Å."}]}, {"charge": 0, "method": "HSE06", "net_spin_μB": 1, "structure": "One B lies 0.12 Å beyond the sheet's outer plane of atoms, in line with a site of Mo along the normal, with 3 Se at 1.96 (×2) and 2.03 Å and 1 Mo at 2.09 Å. Of the host's atoms, these have drawn apart: Mo–Se from 2.51 to 3.04 Å (×2).", "largest_moments_μB": ["Mo 0.79", "Mo 0.06", "Mo 0.06", "Mo -0.05"], "Bader_charges_e": ["B +0.59"], "one_electron_levels_in_the_gap_eV": {"HSE06": ["0.35: up, filled, 50% on Mo, 35% on Se, 15% on B", "0.58: up, filled, 64% on Mo, 34% on Se", "1.87: up, empty, 60% on Mo, 35% on Se", "0.43: down, filled, 48% on Mo, 34% on Se, 18% on B", "1.96: down, empty, 62% on Mo, 35% on Se"], "r²SCAN+rVV10 with spin–orbit coupling": ["0.33: filled", "0.39: filled", "0.72: filled", "1.32: empty", "1.44: empty"]}, "nearest_atoms": ["B 0.00 0.00 1.76", "Se -0.13 1.95 1.91", "Se 1.63 -1.09 1.91", "Se -1.75 -1.01 1.63", "Mo -0.18 -0.11 -0.32", "Mo 3.15 -0.07 0.02", "Mo 1.51 2.76 0.02", "Se 3.16 1.83 1.67", "Mo -1.77 2.75 0.00", "Mo 1.49 -2.91 0.00", "Mo -3.43 -0.05 -0.05", "Mo -1.75 -2.95 -0.04", "Se -3.43 1.82 1.64", "Se -0.14 -3.88 1.64"], "next_states_found": [{"higher_by_eV": {"HSE06": 0.03}, "net_spin_μB": 1, "structure": "One B lies 0.21 Å beyond the sheet's outer plane of atoms, in line with a site of Mo along the normal, with 3 Se at 1.95 and 2.00 (×2) Å and 1 Mo at 2.09 Å. Of the host's atoms, these have drawn apart: Mo–Se from 2.51 to 3.03 Å."}]}, {"charge": -1, "method": "HSE06", "net_spin_μB": 2, "structure": "One B lies 0.05 Å beyond the sheet's outer plane of atoms, in line with a site of Mo along the normal, with 3 Se at 1.98 Å and 1 Mo at 2.12 Å. Of the host's atoms, these have drawn apart: Mo–Se from 2.51 to 3.01 Å (×3).", "largest_moments_μB": ["Mo 1.36", "Se 0.06", "Se 0.06", "Se 0.06", "Mo 0.05", "Mo 0.05", "Mo 0.05"], "Bader_charges_e": ["B +0.65"], "one_electron_levels_in_the_gap_eV": {"HSE06": ["0.54: up, filled, 48% on Mo, 34% on Se, 17% on B", "0.96 (×2): up, filled, 64% on Mo, 34% on Se", "0.67: down, filled, 44% on Mo, 35% on Se, 21% on B"], "r²SCAN+rVV10 with spin–orbit coupling": ["0.51: filled", "0.61: filled", "0.99 (×2): filled"]}, "charge_correction_eV": 0.74, "nearest_atoms": ["B 0.00 0.00 1.66", "Se 0.00 1.98 1.82", "Se 1.71 -0.99 1.82", "Se -1.71 -0.99 1.82", "Mo 0.00 0.00 -0.45", "Mo 1.64 -2.85 -0.03", "Mo 3.29 0.00 -0.03", "Mo -1.64 -2.85 -0.03", "Mo -1.65 2.85 -0.03", "Mo 1.65 2.85 -0.03", "Mo -3.29 0.00 -0.03", "Se 3.28 1.89 1.62", "Se 0.00 -3.79 1.62", "Se -3.28 1.89 1.62"]}], "lowest_neutral_shapes_of_the_search": [{"method": "r²SCAN+rVV10, roughly, in the small cell", "above_the_lowest_eV": 0.0, "net_spin_μB": 1, "structure": "One B lies 0.14 Å beyond the sheet's outer plane of atoms, in line with a site of Mo along the normal, with 3 Se at 1.97 (×2) and 2.03 Å and 1 Mo at 2.10 Å. Of the host's atoms, these have drawn apart: Mo–Se from 2.53 to 3.04 Å and Mo–Se from 2.53 to 3.05 Å."}, {"method": "r²SCAN+rVV10, roughly, in the small cell", "above_the_lowest_eV": 0.02, "net_spin_μB": 1, "structure": "One B lies 0.23 Å beyond the sheet's outer plane of atoms, in line with a site of Mo along the normal, with 3 Se at 1.96 and 2.00 (×2) Å and 1 Mo at 2.11 Å. Of the host's atoms, these have drawn apart: Mo–Se from 2.53 to 3.04 Å."}, {"method": "r²SCAN+rVV10, roughly, in the small cell", "above_the_lowest_eV": 0.08, "net_spin_μB": 1, "structure": "One B lies 1.59 Å from the sheet's middle plane, in line with a site of Mo along the normal, with 3 Se at 1.93 and 2.08 (×2) Å and 1 Mo at 2.04 Å. Of the host's atoms, these have drawn together: Mo–Mo from 3.30 to 2.95 Å. Of the host's atoms, these have drawn apart: Mo–Se from 2.53 to 3.52 Å."}], "the_same_neutral_atoms_as_another_defect": {"lower_by_eV": {"HSE06": 0.78, "r²SCAN+rVV10": 0.86}, "method": "HSE06", "net_spin_μB": 1, "structure": "One Se lies 1.12 Å outwards and 0.71 Å sideways from a site of Se, with 1 B at 1.83 Å and 1 Mo at 2.82 Å. From it, that site's other neighbours are 2 Mo at 3.70 Å. One B lies 0.41 Å inwards and 0.28 Å sideways from a site of Se, with 1 Se at 1.83 Å and 3 Mo at 2.20 (×2) and 2.35 Å."}, "run_times": ["r²SCAN+rVV10 single point in our DFT code (48 atoms): 16 s on 4 vCPUs (AMD EPYC).", "r²SCAN+rVV10 rough relaxations of the search, up to eight in turn, in our DFT code, 17 runs (49 atoms): 198 to 3,834 s each on 4 vCPUs (AMD EPYC 9755).", "relaxations with a learned potential, and not DFT (49 atoms): 11 s on one shared H100.", "relaxations with the learned potential PET-MAD, and not DFT (49 atoms): 141 s on 16 vCPUs (AMD EPYC).", "r²SCAN+rVV10 single point in our DFT code, 6 runs (108 to 109 atoms): 37 to 231 s each on 16 vCPUs (AMD EPYC, AMD EPYC 9755, Intel Xeon 6975P-C, Intel Xeon Platinum 8488C).", "r²SCAN+rVV10 relaxation in our DFT code, 14 runs (109 atoms): 103 to 356 s each on 16 vCPUs (AMD EPYC 9755, Intel Xeon 6975P-C, Intel Xeon Platinum 8488C).", "HSE06 single point in our DFT code (108 atoms): 18 s on one H200.", "HSE06 relaxation in our DFT code, 12 runs (109 atoms): 14 to 38 s each on one H100.", "r²SCAN+rVV10 search for a lower electronic state in our DFT code, 7 runs (109 atoms): 404 to 729 s each on 16 vCPUs (AMD EPYC 9755, Intel Xeon 6975P-C).", "HSE06 search for a lower electronic state in our DFT code, 7 runs (109 atoms): 39 to 71 s each on one H100.", "screened hybrid single point in our DFT code (108 atoms): 23 s on one H200.", "screened hybrid single point with a search for a lower electronic state in our DFT code, 4 runs (109 atoms): 46 to 117 s each on one H100.", "rev-vdW-DF2 single point in our DFT code (108 atoms): 30 s on 16 vCPUs (AMD EPYC).", "rev-vdW-DF2 relaxation with a search for a lower electronic state in our DFT code, 4 runs (109 atoms): 101 to 424 s each on 16 vCPUs (AMD EPYC 9755, Intel Xeon 6975P-C).", "r²SCAN+rVV10 spin–orbit single point in our DFT code (108 atoms): 14 s on one H200.", "r²SCAN+rVV10 spin–orbit single point with a search for a lower electronic state in our DFT code, 4 runs (109 atoms): 21 to 48 s each on one H100."]}